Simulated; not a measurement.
{"formula": "Ca2CrF6", "space_group": "P4_2/mnm", "property": "magnetocrystalline anisotropy and orbital moments", "method": {"name": "r²SCAN with spin–orbit coupling, in the projected form, by second variation, without the spins' canting", "program": "dft", "known_error": "Our tests hardly cover such a crystal, and so don't give its error. r²SCAN has no unique form for spins that can tilt. On 60 random magnets with small cells, in the DFT code but with older PAW data and coarser k-meshes, the spin–orbit part in its multicollinear form, which we trust less, differed from the projected form's by a median of 21%, and had the other sign for 6."}, "notes": ["These values belong to the calculated collinear order, which may well not be the real one, and another order would have others.", "The anisotropy field is 2K/M, the magnetic hardness is √(K/μ₀M²), and the bound on the energy product is for a coercivity as large as that field.", "The anisotropy is for 0 K, and includes the dipolar energy. We haven't tested the orbital moments against measurements.", "The remaining notes are on the crystal's structure and ground state.", "In our tests on five chlorides and bromides, the gap in r²SCAN with a U was up to 1.5 eV too narrow. We have tested no fluoride, whose gap may be several eV too narrow.", "r²SCAN+U can choose the wrong magnetic order, or give one to a crystal that really has none."], "caution": "Some of these results are doubtful; see the notes after them.", "structure": {"cell": {"a": 4.987, "c": 10.617}, "sites": [["Ca", "4e", 0, 0, 0.3344], ["Cr", "2a", 0, 0, 0], ["F", "4f", 0.285, 0.285, 0], ["F", "8j", 0.3125, 0.3125, 0.3369]], "relaxed_in": "r²SCAN+U (U = 1 eV on Cr)", "starting_structure": "a calculated one from the Alexandria database"}, "values": {"anisotropy_constant_MJ_per_m3": 0.13, "anisotropy_energy_meV_per_magnetic_atom": 0.1, "easy_axis": "c", "direction_is_clear_of_the_known_error": null, "anisotropy_field_T": 0.9, "magnetic_hardness_parameter": 1.13, "bound_on_the_energy_product_kJ_per_m3": 25, "spin_magnetisation_T": 0.35, "orbital_moments_μB": {"spins along c": {"Cr": -0.024}, "spins along a": {"Cr": -0.017}}}, "ground_state": {"method": "r²SCAN+U", "program": "dft", "energy_above_hull_meV_per_atom": 98, "magnetic_order": "ferromagnetic", "kind_of_order_is_decided_in_this_method": false}, "notes_on_the_results": {"notes": ["These values may be far off, even in sign, since it is an insulator whose Cr has 4 of one spin's d orbitals, and none of the other's, over 80% full.", "Spin–orbit coupling is added to the collinear state by second variation. In r²SCAN the spin moments within atomic spheres are Cr 3.17 μB. This calculation leaves out the U, so its moments and gap differ from the ground state's. Without spin–orbit coupling, and on a rough k-mesh, the gap is about 1.2 eV.", "The easy axis comes out as c. Spins at right angles to it, along a, cost 0.104 meV per magnetic atom more, so K = 0.127 MJ/m³. In our tests on insulators semilocal functionals have missed by as much as this K, so which direction is easiest is in some doubt.", "In meV per magnetic atom, the energy along a less that along c is made of +0.109 from spin–orbit coupling in second variation and −0.005 from the dipolar fields between the atoms (without a sample's shape). Half the change in each element's spin–orbit energy is Ca +0.000, Cr +0.120, F −0.010. That splits what two elements cause together equally between them, and would add up to the first part if second order were exact.", "Orbital moments are means over a site's atoms, projected on orthogonalised (Löwdin) atomic orbitals, in second variation, and positive where parallel to the atom's spin.", "The dipolar part is summed over the spin density of the run without spin–orbit coupling. It leaves out each atom's field on itself, taking an atom to be all the points that lie nearest to it. With touching spheres as the atoms, it would be −0.012 meV per magnetic atom, in place of −0.005.", "In its projected form, r²SCAN sees the spin density only along the direction that is being tested, so a tilt of the spins away from that direction has no exchange field. Symmetry lets the spins cant when they lie along some of these directions. The projected form leaves out the energy of that canting, which can exceed the whole anisotropy, and reverse its sign. Second variation in the multicollinear form, which includes canting but can also give an ion a false anisotropy, above all one of spin ½, would make the whole energy along a less that along c +0.126 meV per magnetic atom, in place of +0.104.", "The finest k-mesh has 600 points, with a smearing of 0.05 eV. The directions are compared by their free energies at that smearing. The PAW data and the cutoff, of 627 eV, are the defaults of the DFT code.", "The remaining notes are on the crystal's structure and ground state.", "The magnetic order is undecided, since the lowest states are too close to rank with confidence.", "The gap depends on the order: in r²SCAN+U and on the same k-points, another state, with opposed spins and no net moment, has a gap that is 0.06 eV wider."]}, "run_times": {"this_property": ["r²SCAN single point (18 atoms, 75 k-points, spin-polarised): 22 s on 4 vCPUs (Intel Xeon).", "NumPy and SciPy, dipolar sum over the spin density: 20 s on 4 vCPUs (Intel Xeon).", "r²SCAN single point with force-theorem magnetic anisotropy, continued from the converged state, 2 runs (18 atoms, 75 k-points, 600-point k-mesh for the non-self-consistent bands, spin-polarised): 3.2 to 4.1 min each on 4 vCPUs (Intel Xeon).", "Together these used 32 vCPU-minutes."]}}